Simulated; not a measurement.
{"formula": "C38H32Cl4Si2", "space_group": "P-1", "property": "relaxed structure and formation energy", "method": {"name": "r²SCAN+rVV10", "program": "dft", "known_error": "On molecular and organic crystals with hydrogen in our tests, none with a Hubbard U, it put 14 formation energies 0.1 eV per atom below their measured enthalpies, and made volumes 5% too small, on average. Its competing phases and elements may have used any of our builds. Put on one zero, their energies agreed within 0.13 meV per atom in nine of ten, but about one magnetic run in fifty ended in another state."}, "notes": ["The hull is built from a list of measured and predicted phases of these elements, in the same method. Most of those were relaxed by a learned potential and then loosely by DFT, which in a few left the potential's cell as it was.", "The formation energy leaves out zero-point energy, which matters with so much hydrogen.", "The cohesive energy is relative to free atoms, and not to free molecules.", "An organic compound can lie far above the hull and still keep, since its bonds change only over high barriers.", "The groups are judged by their atoms' distances, and leave out bonds to metals.", "A label such as C1 counts that element's sites, in the structure's order.", "Our list of phases has no other structure of this formula, so none was compared.", "In a crystal of molecules, the gap in r²SCAN+rVV10 was typically 35 to 45% narrower than by G₀W₀ in our tests."], "structure": {"cell": {"a": 7.49, "b": 9.922, "c": 12.606, "alpha": 111.08, "beta": 99.19, "gamma": 102.47}, "sites": [["Si", "2i", 0.118, 0.2587, 0.03], ["C", "2i", 0.0166, 0.0869, 0.7646], ["C", "2i", 0.0234, 0.9667, 0.3624], ["C", "2i", 0.0557, 0.1407, 0.8714], ["C", "2i", 0.0893, 0.2318, 0.3658], ["C", "2i", 0.097, 0.1384, 0.4249], ["C", "2i", 0.105, 0.7549, 0.9203], ["C", "2i", 0.1511, 0.388, 0.4287], ["C", "2i", 0.1667, 0.1986, 0.5473], ["C", "2i", 0.169, 0.902, 0.41], ["C", "2i", 0.1775, 0.0925, 0.6066], ["C", "2i", 0.2172, 0.4508, 0.5505], ["C", "2i", 0.2224, 0.3553, 0.6082], ["C", "2i", 0.2227, 0.7835, 0.3379], ["C", "2i", 0.2294, 0.4542, 0.0438], ["C", "2i", 0.2391, 0.9635, 0.5325], ["C", "2i", 0.2909, 0.198, 0.1123], ["C", "2i", 0.3465, 0.7234, 0.3877], ["C", "2i", 0.3597, 0.8988, 0.5801], ["C", "2i", 0.4146, 0.7799, 0.509], ["H", "2i", 0.034, 0.1817, 0.2711], ["H", "2i", 0.0812, 0.6693, 0.8314], ["H", "2i", 0.1447, 0.462, 0.3835], ["H", "2i", 0.1617, 0.8659, 0.9199], ["H", "2i", 0.1395, 0.4845, -0.0155], ["H", "2i", 0.1673, 0.7391, 0.2434], ["H", "2i", 0.2139, 0.7375, 0.9786], ["H", "2i", 0.2271, 0.0878, 0.1119], ["H", "2i", 0.2612, 0.5722, 0.6009], ["H", "2i", 0.2583, 0.5388, 0.1336], ["H", "2i", 0.2807, 0.1532, 0.6918], ["H", "2i", 0.3447, 0.2792, 0.2044], ["H", "2i", 0.3642, 0.46, 0.0202], ["H", "2i", 0.3907, 0.6318, 0.332], ["H", "2i", 0.4129, 0.1919, 0.0753], ["H", "2i", 0.4897, 0.2666, 0.4511], ["Cl", "2i", 0.2977, 0.4364, 0.7612], ["Cl", "2i", 0.4415, 0.9628, 0.7318]], "relaxed_in": "r²SCAN+rVV10", "before_relaxation": {"source": "a measured one from the Crystallography Open Database", "space_group": "P-1", "cell": {"a": 7.576, "b": 10.034, "c": 12.745, "alpha": 110.97, "beta": 99.3, "gamma": 101.67}, "sites": [["Si", "2i", 0.1214, 0.261, 0.0267], ["C", "2i", 0.017, 0.0967, 0.7637], ["C", "2i", 0.0225, 0.9615, 0.3638], ["C", "2i", 0.0558, 0.1508, 0.8687], ["C", "2i", 0.0827, 0.2191, 0.3589], ["C", "2i", 0.0925, 0.1309, 0.4209], ["C", "2i", 0.096, 0.7488, 0.9222], ["C", "2i", 0.1425, 0.3731, 0.4167], ["C", "2i", 0.1613, 0.195, 0.5418], ["C", "2i", 0.1691, 0.9001, 0.414], ["C", "2i", 0.1744, 0.0946, 0.6056], ["C", "2i", 0.2082, 0.4394, 0.5364], ["C", "2i", 0.2154, 0.3495, 0.5976], ["C", "2i", 0.2247, 0.7819, 0.3457], ["C", "2i", 0.2368, 0.4549, 0.0476], ["C", "2i", 0.2383, 0.9655, 0.5348], ["C", "2i", 0.2877, 0.1901, 0.1009], ["C", "2i", 0.3502, 0.7263, 0.3978], ["C", "2i", 0.3622, 0.9053, 0.5845], ["C", "2i", 0.4181, 0.7875, 0.5173], ["H", "2i", 0.0351, 0.1743, 0.2768], ["H", "2i", 0.0694, 0.6719, 0.8434], ["H", "2i", 0.1382, 0.4332, 0.3738], ["H", "2i", 0.1419, 0.847, 0.9216], ["H", "2i", 0.1535, 0.4874, 0.0009], ["H", "2i", 0.1772, 0.7391, 0.2636], ["H", "2i", 0.191, 0.7326, 0.9746], ["H", "2i", 0.2238, 0.0911, 0.0943], ["H", "2i", 0.2477, 0.5447, 0.5762], ["H", "2i", 0.2643, 0.5214, 0.1299], ["H", "2i", 0.2719, 0.153, 0.6807], ["H", "2i", 0.3352, 0.258, 0.1832], ["H", "2i", 0.3531, 0.4576, 0.0231], ["H", "2i", 0.3893, 0.6459, 0.3511], ["H", "2i", 0.3919, 0.1838, 0.0644], ["H", "2i", 0.4971, 0.2512, 0.4471], ["Cl", "2i", 0.2918, 0.4365, 0.749], ["Cl", "2i", 0.446, 0.9764, 0.735]]}}, "values": {"formation_energy_eV_per_atom": -0.009, "energy_above_hull_meV_per_atom": 235, "cohesive_energy_eV_per_atom": 5.04, "band_gap_eV": 3.37, "gap_is_direct": false, "least_direct_gap_eV": 3.45, "density_g_per_cm3": 1.38, "volume_Å3_per_atom": 10.84, "magnetic_order": "none", "covalent_groups_of_non_metals_per_formula_unit": {"C38H32Cl4Si2": 1}, "dimensions_of_bonding": 0, "is_polar": false, "nearest_neighbours_Å": {"C–H": 1.08, "C–C": 1.21, "C–Cl": 1.74, "Si–C": 1.83}, "neighbours": {"Si": "4 C (1 at 1.83, 1 at 1.86 and 2 at 1.87 Å) [SiC₄ tetrahedron, angles 104 to 112°]", "C1": "2 C at 1.21 and 1.45 Å (176° apart)", "C2": "4 C at 1.45 to 1.65 Å", "C3": "1 C at 1.21 Å and 1 Si at 1.83 Å (C–C–Si 168°)", "C4, C7, C11, C13, C17 and C19": "1 H at 1.08 Å and 2 C at 1.39 Å (C–C–C 119 to 120°)", "C5, C8, C9 and C15": "3 C at 1.39 to 1.53 Å", "C6, C14 and C16": "3 H at 1.09 Å and 1 Si at 1.86 to 1.87 Å", "C10": "1 H at 1.09 Å and 3 C (2 at 1.50 and 1 at 1.65 Å)", "C12 and C18": "2 C at 1.39 Å (122° apart) and 1 Cl at 1.74 Å", "H1, H2, H3, H4, H5, H6, H7, H8, H9, H10, H11, H12, H13, H14, H15 and H16": "1 C at 1.08 to 1.09 Å", "Cl1 and Cl2": "1 C at 1.74 Å"}, "lowest_mixture_of_other_formulas": [{"formula": "CH4", "space_group": "I-43m", "share_of_atoms": 0.461, "formation_energy_eV_per_atom": -0.258, "structure_is_from": "the Materials Project"}, {"formula": "C", "share_of_atoms": 0.382}, {"formula": "SiCH2Cl2", "space_group": "P-1", "share_of_atoms": 0.158, "formation_energy_eV_per_atom": -0.797}], "energy_above_that_mixture_meV_per_atom": 235}, "measured": ["Measured at 100 K: a = 7.576 Å, b = 10.034 Å, c = 12.745 Å, α = 110.97°, β = 99.30° and γ = 101.67° (Lamm et al., Organic & biomolecular chemistry, 2014; COD 7153965). The relaxed volume is 3.8% smaller. In the measured cell, the relaxed fractional coordinates put every atom but H within 0.17 Å of its measured place, and every H within 0.32 Å. A measured place of H is often rough, above all where it was found with X-rays, which hardly see H and put it too near the atom that it is bonded to."], "notes_on_the_results": {"notes": ["DFT reaches this structure both by itself and after a learned potential has taken the relaxation's first steps. No distortion of lower symmetry was looked for, except any that an order of spins or orbitals brings, so the crystal may be unstable against one.", "The strongest bonds, judged by their lengths, form separate Si₂C₃₈H₃₂Cl₄ groups, and the shortest contact between those is H–H at 2.23 Å. Between atoms other than H it is C–C at 3.30 Å.", "The formation energy is relative to diamond Si, graphite, H₂ molecules and Cl₂ molecules.", "No moments survive from a start with parallel spins.", "The band gap is indirect, from the zone-boundary point k = (0.5, −0.5, 0.5) to the zone-boundary point k = (0, 0.5, −0.5). The least direct gap lies at the zone-boundary point k = (0, 0.5, −0.5). Here k is in the reciprocal axes of the conventional cell."]}, "run_times": {"relaxation_and_ground_state": ["The learned potential PET-MAD, first guess at the structure, which DFT may not use (76 atoms): 28 s on 4 vCPUs (Intel Xeon).", "r²SCAN+rVV10 single point, 2 runs (76 atoms, 12 k-points, spin-polarised): 19 to 28 s each on 16 vCPUs (AMD EPYC).", "r²SCAN+rVV10 relaxation, 5 runs (76 atoms): from 14 s (12 k-points, 2 steps) to 71 s (12 k-points, 12 steps) on 16 vCPUs, summing to 3.3 min.", "r²SCAN+rVV10 single point with band energies, 3 runs (76 atoms, 12 k-points): from 15 s (bands at 15 k-points) to 59 s (bands at 84 k-points) on 16 vCPUs, summing to 1.7 min.", "Together these used 94 vCPU-minutes."]}}